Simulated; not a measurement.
{"formula": "Y4Si2C", "space_group": "C2/m", "property": "magnetic moments under pressure", "method": {"name": "r²SCAN, from cells of slightly less and more volume with the shape and atoms relaxed, at 0 K", "program": "dft", "known_error": "In our tests of r²SCAN on three strongly magnetic metals, the net moment's fall with pressure was within 12% of the measured one in two of them, but three times too small in YFe₂, and in 29 crystals whose d ln m/d ln V was 1 or more, another meta-GGA found no magnetic order in half, and typically differed by a factor of two in the rest."}, "notes": ["The remaining notes are on the crystal's structure and ground state.", "r²SCAN can give a metal moments that are too large, or that the real one lacks, and can choose the wrong order."], "values": {"log_moment_slope_with_log_volume": -0.31, "hydrostatic_bulk_modulus_GPa": 75.6}, "structure": {"cell": {"a": 11.693, "b": 3.914, "c": 8.228, "beta": 125.36}, "sites": [["Y", "4i", 0.0835, 0, 0.3513], ["Y", "4i", 0.3385, 0, 0.9234], ["Si", "4i", 0.3849, 0, 0.3463], ["C", "2a", 0, 0, 0]], "relaxed_in": "r²SCAN", "starting_structure": "a calculated one from the Alexandria database"}, "ground_state": {"method": "r²SCAN", "program": "dft", "energy_above_hull_meV_per_atom": 71, "magnetic_order": "ferromagnetic", "kind_of_order_is_decided_in_this_method": false}, "notes_on_the_results": {"notes": ["With 2% less and more volume (steps of 0.02 in ln V), and the shape and atoms relaxed, in the same magnetic order, the pressure changes by +1.58 and −1.44 GPa, which is a bulk modulus of 75.6 GPa. Each 1% of volume changes a by 0.73%, b by 0.15% and c by 0.32%, and the angles too.", "The integral of the spin density's size, which is 0.33 μB per atom, changes by +0.64% when squeezed and by −0.59% when stretched, so d ln m/d ln V is −0.31. The net moment changes by −0.002 and +0.003 μB per formula unit."]}, "run_times": {"this_property": ["r²SCAN relaxation in a fixed cell, 7 runs (7 atoms, 540 k-points, spin-polarised): from 19 s (2 steps) to 60 s (4 steps) on 16 vCPUs, summing to 3.6 min."]}}